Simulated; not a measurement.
{"series": "O K edges: oxygen vacancies in amorphous In–Ga–Zn oxide (In:Ga:Zn = 2:1:2)", "what_changes": "the site", "about": "These values are gathered from the members' own records, and the series may have further members that aren't given here. A pair of members is compared in the methods that have both. The methods disagree on it if two put it in opposite orders, each by more than any stated margin, and it's otherwise too close to tell if one is within that margin. Signs are counted likewise. A percentage is null where the mean size is within the margin. Agreement between methods doesn't show that they're right.", "quantities": [{"quantity": "the edge of the most changed O within 4 Å at charge +2, in eV", "methods_and_checks": ["Plane-wave PAW DFT in VASP 6.6.1, with the potentials In_d, Ga_d_GW, Zn, O and H, at 450 eV, in a periodic amorphous cell of about 72 metal atoms, made self-consistent at the one k-point (¼, ¼, ¼). Each run begins with a rough one in PBEsol, which in a charged cell gives a BRMIX warning, as it starts from neutral atoms. Every run is a single point at a structure that r²SCAN relaxed in our DFT code, in a cell that a learned potential had quenched. A defect's structure is a minimum from a search about one site. It needn't be the lowest there, nor its charge the stable one. The cell has one defect for about 100 O, and a uniform background cancels any charge. Its O are matched to the perfect film's by the least movement, which also names any vacant site, and a distance from the defect is from the nearest of that site and its H. The O K edge is the absorption of X-rays by one O's 1s electron, in the dipole approximation, as the mean of three polarisations. The cell is made self-consistent, without spin, with a whole 1s electron or half of one taken from that O and from the cell, in the meta-GGA r²SCAN or LAK. With that density held, the empty levels are found at four special k-points. A line's energy is its level, plus the cost in total energy of the whole hole in the same functional, plus one constant for each method, which puts crystalline ZnO's highest peak at 537.6 eV, the median of seven published spectra, which span 1.1 eV. Lines are Gaussians, 1 eV wide at half height, and there are no vibrations or excitations of a second electron. Everything is for 528 to 548 eV. The edge is where the cross-section first reaches 0.25 Mb, the mean energy is weighted by it, and a peak is a maximum that stands out by 3% of the highest. An initial-state shift is the depth of r²SCAN's 1s level with no hole, less the mean in the perfect cell. For that, the levels of the half of the atoms that lie furthest from the defect are aligned with the perfect cell's. The O is the hydroxyl's, or at a vacancy the one within 4 Å whose level the vacancy changes most, up or down. It's compared with the O at the same site of the perfect film. A film's spectrum would be the mean over all its O. The initial-state shifts aren't corrected for the charged defect's periodic images or background. In, Ga and Zn count as bonded to O within 2.65, 2.35 and 2.5 Å, and to H within 2.45, 2.2 and 2.25, and H to O within 1.3. At three sites in r²SCAN with a whole hole, a 3×3×3 mesh in place of the four k-points changed the cross-section by 1% on average, and moved the edge and peaks by at most 0.1 eV, though a faint peak can come or go. No larger cell was tried, and no second code has repeated a spectrum. Six measured peaks of crystalline β-Ga₂O₃, In₂O₃ and Mg(OH)₂ were compared with our nearest ones. On the scale that we had fixed beforehand, from the highest peaks of ZnO and MgO, r²SCAN's with a whole hole were 1.0 eV off on average, or 30% of the peaks' spacing, which misses our bar of 15%. That matched different peaks of MgO, so after seeing the spectra we set the scale here on ZnO alone. On it the miss is 0.5 eV (15%) with a whole hole in either functional, which is no fresh test. Half a hole does as well on the oxides, but gives no separate first peak in the hydroxide. The heights weren't checked, and we found no measured spectrum of a film like these or of a defect."], "members": [{"member": "cell 1, site 73, O 124 (InZn3)", "r²SCAN, whole hole": 532.01, "r²SCAN, half a hole": 531.89}, {"member": "cell 1, site 77, O 70 (InZn2)", "note": "Its form leaves a lasting rearrangement of the film.", "r²SCAN, whole hole": 530.2, "r²SCAN, half a hole": 530.07, "LAK, whole hole": 529.94}, {"note": "Its form leaves a lasting rearrangement of the film. Its form lies over another that a wider search found at its site."}, {"member": "cell 1, site 93, O 96 (InZn2)", "r²SCAN, whole hole": 531.36, "r²SCAN, half a hole": 531.18, "LAK, whole hole": 531.22}, {"member": "cell 2, site 106, O 91 (In2Zn2)", "r²SCAN, whole hole": 531.69, "r²SCAN, half a hole": 531.57}, {"member": "cell 2, site 87, O 102 (InGaZn)", "note": "Its form lies over another that a wider search found at its site.", "r²SCAN, whole hole": 531.56, "LAK, whole hole": 531.48}, {"member": "cell 2, site 87, from a later search, O 87 (In3Zn)", "note": "Its form leaves a lasting rearrangement of the film.", "r²SCAN, whole hole": 531.74, "r²SCAN, half a hole": 531.56, "LAK, whole hole": 531.66}, {"member": "cell 2, site 93, O 128 (In2Ga)", "note": "Its form leaves a lasting rearrangement of the film.", "r²SCAN, half a hole": 531.8}, {"member": "cell 2, site 97, O 80 (In2GaZn)", "note": "Its form lies over another that a wider search found at its site.", "LAK, whole hole": 531.41}, {"member": "cell 2, site 97, from a later search, O 97 (In2GaZn)", "r²SCAN, half a hole": 532.04, "LAK, whole hole": 532.13}, {"r²SCAN, whole hole": 530.96, "r²SCAN, half a hole": 530.7, "LAK, whole hole": 530.89}, {"member": "cell 3, site 116, O 86 (In4)", "LAK, whole hole": 531.68}, {"r²SCAN, whole hole": 530.93, "r²SCAN, half a hole": 530.7, "LAK, whole hole": 530.81}, {"member": "cell 3, site 75, O 74 (InGa2)", "r²SCAN, whole hole": 532.36, "LAK, whole hole": 532.24}, {"note": "Its form leaves a lasting rearrangement of the film.", "r²SCAN, whole hole": 531.69, "r²SCAN, half a hole": 531.49, "LAK, whole hole": 531.58}, {"r²SCAN, whole hole": 532.07, "LAK, whole hole": 531.97}, {"note": "Its form lies over another that a wider search found at its site.", "r²SCAN, whole hole": 532.03, "r²SCAN, half a hole": 532.12}, {"member": "cell 4, site 93, O 83 (GaZn2)", "note": "Its form leaves a lasting rearrangement of the film.", "r²SCAN, whole hole": 532.05, "r²SCAN, half a hole": 532.13, "LAK, whole hole": 531.93}, {"note": "Its form leaves a lasting rearrangement of the film. Its form lies over another that a wider search found at its site.", "r²SCAN, whole hole": 531.67, "r²SCAN, half a hole": 531.67, "LAK, whole hole": 531.55}, {"note": "Its form lies over another that a wider search found at its site.", "r²SCAN, whole hole": 531.1, "r²SCAN, half a hole": 530.94}, {"member": "cell 5, site 126, O 79 (InGaZn)", "r²SCAN, whole hole": 531.65, "r²SCAN, half a hole": 531.5, "LAK, whole hole": 531.55}, {"note": "Its form leaves a lasting rearrangement of the film. Its form lies over another that a wider search found at its site."}, {"r²SCAN, half a hole": 531.46, "LAK, whole hole": 531.66}, {"r²SCAN, whole hole": 532.14, "LAK, whole hole": 532.11}, {"note": "Its form leaves a lasting rearrangement of the film.", "r²SCAN, whole hole": 532.14, "r²SCAN, half a hole": 532.02, "LAK, whole hole": 532.03}, {"r²SCAN, whole hole": 532.12, "r²SCAN, half a hole": 532.37, "LAK, whole hole": 532.11}, {"member": "cell 6, site 87, O 76 (In2GaZn)", "note": "Its form leaves a lasting rearrangement of the film.", "r²SCAN, whole hole": 532.04, "r²SCAN, half a hole": 532.02, "LAK, whole hole": 531.95}, {"member": "cell 7, site 105, O 102 (In2Zn2)", "r²SCAN, whole hole": 531.5, "LAK, whole hole": 531.43}, {"member": "cell 7, site 113, O 83 (InGaZn2)", "note": "Its form leaves a lasting rearrangement of the film.", "r²SCAN, whole hole": 532.44, "r²SCAN, half a hole": 532.31, "LAK, whole hole": 532.33}, {"r²SCAN, whole hole": 532.05, "r²SCAN, half a hole": 531.91, "LAK, whole hole": 531.97}, {"member": "cell 7, site 71, O 96 (In2Ga)", "note": "Its form leaves a lasting rearrangement of the film.", "r²SCAN, whole hole": 530.99, "r²SCAN, half a hole": 530.9, "LAK, whole hole": 530.8}]}, {"quantity": "the mean energy of the most changed O within 4 Å at charge +2, in eV", "methods_and_checks": ["Plane-wave PAW DFT in VASP 6.6.1, with the potentials In_d, Ga_d_GW, Zn, O and H, at 450 eV, in a periodic amorphous cell of about 72 metal atoms, made self-consistent at the one k-point (¼, ¼, ¼). Each run begins with a rough one in PBEsol, which in a charged cell gives a BRMIX warning, as it starts from neutral atoms. Every run is a single point at a structure that r²SCAN relaxed in our DFT code, in a cell that a learned potential had quenched. A defect's structure is a minimum from a search about one site. It needn't be the lowest there, nor its charge the stable one. The cell has one defect for about 100 O, and a uniform background cancels any charge. Its O are matched to the perfect film's by the least movement, which also names any vacant site, and a distance from the defect is from the nearest of that site and its H. The O K edge is the absorption of X-rays by one O's 1s electron, in the dipole approximation, as the mean of three polarisations. The cell is made self-consistent, without spin, with a whole 1s electron or half of one taken from that O and from the cell, in the meta-GGA r²SCAN or LAK. With that density held, the empty levels are found at four special k-points. A line's energy is its level, plus the cost in total energy of the whole hole in the same functional, plus one constant for each method, which puts crystalline ZnO's highest peak at 537.6 eV, the median of seven published spectra, which span 1.1 eV. Lines are Gaussians, 1 eV wide at half height, and there are no vibrations or excitations of a second electron. Everything is for 528 to 548 eV. The edge is where the cross-section first reaches 0.25 Mb, the mean energy is weighted by it, and a peak is a maximum that stands out by 3% of the highest. An initial-state shift is the depth of r²SCAN's 1s level with no hole, less the mean in the perfect cell. For that, the levels of the half of the atoms that lie furthest from the defect are aligned with the perfect cell's. The O is the hydroxyl's, or at a vacancy the one within 4 Å whose level the vacancy changes most, up or down. It's compared with the O at the same site of the perfect film. A film's spectrum would be the mean over all its O. The initial-state shifts aren't corrected for the charged defect's periodic images or background. In, Ga and Zn count as bonded to O within 2.65, 2.35 and 2.5 Å, and to H within 2.45, 2.2 and 2.25, and H to O within 1.3. At three sites in r²SCAN with a whole hole, a 3×3×3 mesh in place of the four k-points changed the cross-section by 1% on average, and moved the edge and peaks by at most 0.1 eV, though a faint peak can come or go. No larger cell was tried, and no second code has repeated a spectrum. Six measured peaks of crystalline β-Ga₂O₃, In₂O₃ and Mg(OH)₂ were compared with our nearest ones. On the scale that we had fixed beforehand, from the highest peaks of ZnO and MgO, r²SCAN's with a whole hole were 1.0 eV off on average, or 30% of the peaks' spacing, which misses our bar of 15%. That matched different peaks of MgO, so after seeing the spectra we set the scale here on ZnO alone. On it the miss is 0.5 eV (15%) with a whole hole in either functional, which is no fresh test. Half a hole does as well on the oxides, but gives no separate first peak in the hydroxide. The heights weren't checked, and we found no measured spectrum of a film like these or of a defect."], "members": [{"member": "cell 1, site 73, O 124 (InZn3)", "r²SCAN, half a hole": 538.69, "LAK, whole hole": 538.31}, {"member": "cell 1, site 77, O 70 (InZn2)", "note": "Its form leaves a lasting rearrangement of the film.", "LAK, whole hole": 538.16}, {"note": "Its form leaves a lasting rearrangement of the film. Its form lies over another that a wider search found at its site."}, {"member": "cell 1, site 93, O 96 (InZn2)", "r²SCAN, whole hole": 538.09, "r²SCAN, half a hole": 538.17, "LAK, whole hole": 538.02}, {"member": "cell 2, site 106, O 91 (In2Zn2)", "r²SCAN, whole hole": 538.44, "r²SCAN, half a hole": 538.67, "LAK, whole hole": 538.41}, {"member": "cell 2, site 87, O 102 (InGaZn)", "note": "Its form lies over another that a wider search found at its site.", "r²SCAN, whole hole": 538.71, "r²SCAN, half a hole": 538.89, "LAK, whole hole": 538.65}, {"member": "cell 2, site 87, from a later search, O 87 (In3Zn)", "note": "Its form leaves a lasting rearrangement of the film.", "r²SCAN, whole hole": 538.34, "LAK, whole hole": 538.29}, {"member": "cell 2, site 93, O 128 (In2Ga)", "note": "Its form leaves a lasting rearrangement of the film.", "r²SCAN, half a hole": 538.89, "LAK, whole hole": 538.71}, {"member": "cell 2, site 97, O 80 (In2GaZn)", "note": "Its form lies over another that a wider search found at its site.", "r²SCAN, whole hole": 538.13, "r²SCAN, half a hole": 538.33, "LAK, whole hole": 538.09}, {"member": "cell 2, site 97, from a later search, O 97 (In2GaZn)", "r²SCAN, whole hole": 538.27, "LAK, whole hole": 538.23}, {"r²SCAN, whole hole": 538.2, "r²SCAN, half a hole": 538.21, "LAK, whole hole": 538.2}, {"member": "cell 3, site 116, O 86 (In4)", "r²SCAN, whole hole": 538.46, "r²SCAN, half a hole": 538.51, "LAK, whole hole": 538.44}, {"r²SCAN, whole hole": 538.3, "r²SCAN, half a hole": 538.35, "LAK, whole hole": 538.2}, {"member": "cell 3, site 75, O 74 (InGa2)", "r²SCAN, whole hole": 538.73, "r²SCAN, half a hole": 539.18, "LAK, whole hole": 538.71}, {"note": "Its form leaves a lasting rearrangement of the film.", "r²SCAN, whole hole": 538.34, "r²SCAN, half a hole": 538.46, "LAK, whole hole": 538.29}, {"r²SCAN, half a hole": 538.5, "LAK, whole hole": 538.19}, {"note": "Its form lies over another that a wider search found at its site.", "r²SCAN, whole hole": 538.4, "r²SCAN, half a hole": 538.66}, {"member": "cell 4, site 93, O 83 (GaZn2)", "note": "Its form leaves a lasting rearrangement of the film.", "r²SCAN, whole hole": 538.68, "r²SCAN, half a hole": 539.04, "LAK, whole hole": 538.59}, {"note": "Its form leaves a lasting rearrangement of the film. Its form lies over another that a wider search found at its site.", "r²SCAN, whole hole": 538.7, "r²SCAN, half a hole": 538.75, "LAK, whole hole": 538.66}, {"note": "Its form lies over another that a wider search found at its site.", "r²SCAN, whole hole": 538.04, "r²SCAN, half a hole": 538.18, "LAK, whole hole": 537.99}, {"member": "cell 5, site 126, O 79 (InGaZn)", "r²SCAN, whole hole": 538.55, "LAK, whole hole": 538.47}, {"note": "Its form leaves a lasting rearrangement of the film. Its form lies over another that a wider search found at its site."}, {"r²SCAN, whole hole": 538.57, "r²SCAN, half a hole": 538.71}, {"r²SCAN, whole hole": 538.25, "r²SCAN, half a hole": 538.52, "LAK, whole hole": 538.14}, {"note": "Its form leaves a lasting rearrangement of the film.", "r²SCAN, whole hole": 538.55}, {"r²SCAN, whole hole": 539.03, "r²SCAN, half a hole": 539.3, "LAK, whole hole": 538.97}, {"member": "cell 6, site 87, O 76 (In2GaZn)", "note": "Its form leaves a lasting rearrangement of the film.", "r²SCAN, whole hole": 538.3, "r²SCAN, half a hole": 538.57, "LAK, whole hole": 538.27}, {"member": "cell 7, site 105, O 102 (In2Zn2)", "r²SCAN, whole hole": 538.39, "r²SCAN, half a hole": 538.57, "LAK, whole hole": 538.33}, {"member": "cell 7, site 113, O 83 (InGaZn2)", "note": "Its form leaves a lasting rearrangement of the film.", "r²SCAN, whole hole": 538.41, "r²SCAN, half a hole": 538.73, "LAK, whole hole": 538.37}, {"r²SCAN, whole hole": 538.74, "r²SCAN, half a hole": 538.86, "LAK, whole hole": 538.71}, {"member": "cell 7, site 71, O 96 (In2Ga)", "note": "Its form leaves a lasting rearrangement of the film.", "r²SCAN, whole hole": 538.41, "r²SCAN, half a hole": 538.52, "LAK, whole hole": 538.4}]}, {"quantity": "the change from the perfect film in the edge of the most changed O within 4 Å at charge +2, in eV", "methods_and_checks": ["Plane-wave PAW DFT in VASP 6.6.1, with the potentials In_d, Ga_d_GW, Zn, O and H, at 450 eV, in a periodic amorphous cell of about 72 metal atoms, made self-consistent at the one k-point (¼, ¼, ¼). Each run begins with a rough one in PBEsol, which in a charged cell gives a BRMIX warning, as it starts from neutral atoms. Every run is a single point at a structure that r²SCAN relaxed in our DFT code, in a cell that a learned potential had quenched. A defect's structure is a minimum from a search about one site. It needn't be the lowest there, nor its charge the stable one. The cell has one defect for about 100 O, and a uniform background cancels any charge. Its O are matched to the perfect film's by the least movement, which also names any vacant site, and a distance from the defect is from the nearest of that site and its H. The O K edge is the absorption of X-rays by one O's 1s electron, in the dipole approximation, as the mean of three polarisations. The cell is made self-consistent, without spin, with a whole 1s electron or half of one taken from that O and from the cell, in the meta-GGA r²SCAN or LAK. With that density held, the empty levels are found at four special k-points. A line's energy is its level, plus the cost in total energy of the whole hole in the same functional, plus one constant for each method, which puts crystalline ZnO's highest peak at 537.6 eV, the median of seven published spectra, which span 1.1 eV. Lines are Gaussians, 1 eV wide at half height, and there are no vibrations or excitations of a second electron. Everything is for 528 to 548 eV. The edge is where the cross-section first reaches 0.25 Mb, the mean energy is weighted by it, and a peak is a maximum that stands out by 3% of the highest. An initial-state shift is the depth of r²SCAN's 1s level with no hole, less the mean in the perfect cell. For that, the levels of the half of the atoms that lie furthest from the defect are aligned with the perfect cell's. The O is the hydroxyl's, or at a vacancy the one within 4 Å whose level the vacancy changes most, up or down. It's compared with the O at the same site of the perfect film. A film's spectrum would be the mean over all its O. The initial-state shifts aren't corrected for the charged defect's periodic images or background. In, Ga and Zn count as bonded to O within 2.65, 2.35 and 2.5 Å, and to H within 2.45, 2.2 and 2.25, and H to O within 1.3. At three sites in r²SCAN with a whole hole, a 3×3×3 mesh in place of the four k-points changed the cross-section by 1% on average, and moved the edge and peaks by at most 0.1 eV, though a faint peak can come or go. No larger cell was tried, and no second code has repeated a spectrum. Six measured peaks of crystalline β-Ga₂O₃, In₂O₃ and Mg(OH)₂ were compared with our nearest ones. On the scale that we had fixed beforehand, from the highest peaks of ZnO and MgO, r²SCAN's with a whole hole were 1.0 eV off on average, or 30% of the peaks' spacing, which misses our bar of 15%. That matched different peaks of MgO, so after seeing the spectra we set the scale here on ZnO alone. On it the miss is 0.5 eV (15%) with a whole hole in either functional, which is no fresh test. Half a hole does as well on the oxides, but gives no separate first peak in the hydroxide. The heights weren't checked, and we found no measured spectrum of a film like these or of a defect."], "members": [{"member": "cell 1, site 73, O 124 (InZn3)", "r²SCAN, whole hole": 0.14, "r²SCAN, half a hole": 0.21, "LAK, whole hole": 0.04}, {"member": "cell 1, site 77, O 70 (InZn2)", "note": "Its form leaves a lasting rearrangement of the film.", "r²SCAN, whole hole": -1.22, "r²SCAN, half a hole": -1.09, "LAK, whole hole": -1.38}, {"note": "Its form leaves a lasting rearrangement of the film. Its form lies over another that a wider search found at its site."}, {"member": "cell 1, site 93, O 96 (InZn2)", "r²SCAN, whole hole": 0.0, "r²SCAN, half a hole": -0.03, "LAK, whole hole": -0.04}, {"member": "cell 2, site 106, O 91 (In2Zn2)", "r²SCAN, whole hole": -0.18, "r²SCAN, half a hole": -0.16, "LAK, whole hole": -0.19}, {"member": "cell 2, site 87, O 102 (InGaZn)", "note": "Its form lies over another that a wider search found at its site.", "r²SCAN, whole hole": 0.13, "r²SCAN, half a hole": 0.22, "LAK, whole hole": 0.14}, {"member": "cell 2, site 87, from a later search, O 87 (In3Zn)", "note": "Its form leaves a lasting rearrangement of the film.", "r²SCAN, whole hole": 0.29, "r²SCAN, half a hole": 0.31, "LAK, whole hole": 0.29}, {"member": "cell 2, site 93, O 128 (In2Ga)", "note": "Its form leaves a lasting rearrangement of the film.", "r²SCAN, whole hole": 0.15, "r²SCAN, half a hole": 0.03}, {"member": "cell 2, site 97, O 80 (In2GaZn)", "note": "Its form lies over another that a wider search found at its site.", "r²SCAN, whole hole": -0.98, "r²SCAN, half a hole": -1.78, "LAK, whole hole": -1.04}, {"member": "cell 2, site 97, from a later search, O 97 (In2GaZn)", "r²SCAN, half a hole": -0.72}, {"r²SCAN, whole hole": -0.15, "r²SCAN, half a hole": -0.14, "LAK, whole hole": -0.23}, {"member": "cell 3, site 116, O 86 (In4)", "r²SCAN, whole hole": 0.18, "r²SCAN, half a hole": 0.18}, {"r²SCAN, whole hole": 0.06, "r²SCAN, half a hole": 0.05, "LAK, whole hole": -0.02}, {"member": "cell 3, site 75, O 74 (InGa2)", "r²SCAN, whole hole": -0.45, "r²SCAN, half a hole": -0.41, "LAK, whole hole": -0.6}, {"note": "Its form leaves a lasting rearrangement of the film.", "r²SCAN, half a hole": -0.36, "LAK, whole hole": -0.4}, {"r²SCAN, half a hole": -0.26, "LAK, whole hole": -0.33}, {"note": "Its form lies over another that a wider search found at its site.", "r²SCAN, whole hole": -0.46, "r²SCAN, half a hole": -0.49, "LAK, whole hole": -0.47}, {"member": "cell 4, site 93, O 83 (GaZn2)", "note": "Its form leaves a lasting rearrangement of the film.", "r²SCAN, whole hole": -0.67, "r²SCAN, half a hole": -0.58, "LAK, whole hole": -0.68}, {"note": "Its form leaves a lasting rearrangement of the film. Its form lies over another that a wider search found at its site.", "r²SCAN, whole hole": -0.98, "r²SCAN, half a hole": -1.11, "LAK, whole hole": -1.08}, {"note": "Its form lies over another that a wider search found at its site.", "r²SCAN, whole hole": -0.3, "LAK, whole hole": -0.37}, {"member": "cell 5, site 126, O 79 (InGaZn)", "r²SCAN, half a hole": -0.15, "LAK, whole hole": -0.22}, {"note": "Its form leaves a lasting rearrangement of the film. Its form lies over another that a wider search found at its site.", "r²SCAN, whole hole": 0.05, "r²SCAN, half a hole": 0.02, "LAK, whole hole": -0.02}, {"r²SCAN, whole hole": 0.42, "r²SCAN, half a hole": 0.33, "LAK, whole hole": 0.4}, {"r²SCAN, whole hole": -0.05, "r²SCAN, half a hole": -0.7, "LAK, whole hole": 0.02}, {"note": "Its form leaves a lasting rearrangement of the film.", "r²SCAN, whole hole": 0.36, "r²SCAN, half a hole": 0.39}, {"r²SCAN, half a hole": 0.81, "LAK, whole hole": 0.37}, {"member": "cell 6, site 87, O 76 (In2GaZn)", "note": "Its form leaves a lasting rearrangement of the film.", "r²SCAN, whole hole": -0.03, "r²SCAN, half a hole": 0.05, "LAK, whole hole": -0.1}, {"member": "cell 7, site 105, O 102 (In2Zn2)", "r²SCAN, whole hole": -0.58, "r²SCAN, half a hole": -0.71, "LAK, whole hole": -0.61}, {"member": "cell 7, site 113, O 83 (InGaZn2)", "note": "Its form leaves a lasting rearrangement of the film.", "r²SCAN, whole hole": 1.02, "r²SCAN, half a hole": 1.08, "LAK, whole hole": 0.97}, {"r²SCAN, whole hole": 0.14, "r²SCAN, half a hole": 0.14, "LAK, whole hole": 0.08}, {"member": "cell 7, site 71, O 96 (In2Ga)", "note": "Its form leaves a lasting rearrangement of the film.", "r²SCAN, whole hole": -0.55, "r²SCAN, half a hole": -0.47, "LAK, whole hole": -0.73}]}, {"quantity": "the change from the perfect film in the mean energy of the most changed O within 4 Å at charge +2, in eV", "methods_and_checks": ["Plane-wave PAW DFT in VASP 6.6.1, with the potentials In_d, Ga_d_GW, Zn, O and H, at 450 eV, in a periodic amorphous cell of about 72 metal atoms, made self-consistent at the one k-point (¼, ¼, ¼). Each run begins with a rough one in PBEsol, which in a charged cell gives a BRMIX warning, as it starts from neutral atoms. Every run is a single point at a structure that r²SCAN relaxed in our DFT code, in a cell that a learned potential had quenched. A defect's structure is a minimum from a search about one site. It needn't be the lowest there, nor its charge the stable one. The cell has one defect for about 100 O, and a uniform background cancels any charge. Its O are matched to the perfect film's by the least movement, which also names any vacant site, and a distance from the defect is from the nearest of that site and its H. The O K edge is the absorption of X-rays by one O's 1s electron, in the dipole approximation, as the mean of three polarisations. The cell is made self-consistent, without spin, with a whole 1s electron or half of one taken from that O and from the cell, in the meta-GGA r²SCAN or LAK. With that density held, the empty levels are found at four special k-points. A line's energy is its level, plus the cost in total energy of the whole hole in the same functional, plus one constant for each method, which puts crystalline ZnO's highest peak at 537.6 eV, the median of seven published spectra, which span 1.1 eV. Lines are Gaussians, 1 eV wide at half height, and there are no vibrations or excitations of a second electron. Everything is for 528 to 548 eV. The edge is where the cross-section first reaches 0.25 Mb, the mean energy is weighted by it, and a peak is a maximum that stands out by 3% of the highest. An initial-state shift is the depth of r²SCAN's 1s level with no hole, less the mean in the perfect cell. For that, the levels of the half of the atoms that lie furthest from the defect are aligned with the perfect cell's. The O is the hydroxyl's, or at a vacancy the one within 4 Å whose level the vacancy changes most, up or down. It's compared with the O at the same site of the perfect film. A film's spectrum would be the mean over all its O. The initial-state shifts aren't corrected for the charged defect's periodic images or background. In, Ga and Zn count as bonded to O within 2.65, 2.35 and 2.5 Å, and to H within 2.45, 2.2 and 2.25, and H to O within 1.3. At three sites in r²SCAN with a whole hole, a 3×3×3 mesh in place of the four k-points changed the cross-section by 1% on average, and moved the edge and peaks by at most 0.1 eV, though a faint peak can come or go. No larger cell was tried, and no second code has repeated a spectrum. Six measured peaks of crystalline β-Ga₂O₃, In₂O₃ and Mg(OH)₂ were compared with our nearest ones. On the scale that we had fixed beforehand, from the highest peaks of ZnO and MgO, r²SCAN's with a whole hole were 1.0 eV off on average, or 30% of the peaks' spacing, which misses our bar of 15%. That matched different peaks of MgO, so after seeing the spectra we set the scale here on ZnO alone. On it the miss is 0.5 eV (15%) with a whole hole in either functional, which is no fresh test. Half a hole does as well on the oxides, but gives no separate first peak in the hydroxide. The heights weren't checked, and we found no measured spectrum of a film like these or of a defect."], "members": [{"member": "cell 1, site 73, O 124 (InZn3)", "r²SCAN, half a hole": -0.2, "LAK, whole hole": -0.25}, {"member": "cell 1, site 77, O 70 (InZn2)", "note": "Its form leaves a lasting rearrangement of the film.", "r²SCAN, whole hole": -0.03, "r²SCAN, half a hole": -0.09, "LAK, whole hole": -0.02}, {"note": "Its form leaves a lasting rearrangement of the film. Its form lies over another that a wider search found at its site.", "r²SCAN, half a hole": 0.08, "LAK, whole hole": 0.1}, {"member": "cell 1, site 93, O 96 (InZn2)", "r²SCAN, whole hole": 0.05, "r²SCAN, half a hole": 0.06, "LAK, whole hole": 0.04}, {"member": "cell 2, site 106, O 91 (In2Zn2)", "r²SCAN, whole hole": 0.2, "r²SCAN, half a hole": 0.23, "LAK, whole hole": 0.21}, {"member": "cell 2, site 87, O 102 (InGaZn)", "note": "Its form lies over another that a wider search found at its site.", "r²SCAN, whole hole": -0.01, "r²SCAN, half a hole": 0.11, "LAK, whole hole": -0.02}, {"member": "cell 2, site 87, from a later search, O 87 (In3Zn)", "note": "Its form leaves a lasting rearrangement of the film.", "r²SCAN, whole hole": -0.29, "r²SCAN, half a hole": -0.4, "LAK, whole hole": -0.3}, {"member": "cell 2, site 93, O 128 (In2Ga)", "note": "Its form leaves a lasting rearrangement of the film.", "r²SCAN, whole hole": 0.04, "LAK, whole hole": -0.01}, {"member": "cell 2, site 97, O 80 (In2GaZn)", "note": "Its form lies over another that a wider search found at its site.", "r²SCAN, whole hole": -0.42, "r²SCAN, half a hole": -0.58, "LAK, whole hole": -0.42}, {"member": "cell 2, site 97, from a later search, O 97 (In2GaZn)", "r²SCAN, whole hole": -0.28, "r²SCAN, half a hole": -0.34, "LAK, whole hole": -0.28}, {"r²SCAN, whole hole": 0.28, "r²SCAN, half a hole": 0.16, "LAK, whole hole": 0.27}, {"member": "cell 3, site 116, O 86 (In4)", "r²SCAN, whole hole": 0.06, "r²SCAN, half a hole": 0.04, "LAK, whole hole": 0.05}, {"r²SCAN, whole hole": -0.14, "r²SCAN, half a hole": -0.16, "LAK, whole hole": -0.2}, {"member": "cell 3, site 75, O 74 (InGa2)", "r²SCAN, whole hole": -0.16, "r²SCAN, half a hole": -0.2}, {"note": "Its form leaves a lasting rearrangement of the film.", "r²SCAN, whole hole": 0.03, "r²SCAN, half a hole": -0.1, "LAK, whole hole": -0.01}, {"r²SCAN, half a hole": -0.18, "LAK, whole hole": -0.16}, {"note": "Its form lies over another that a wider search found at its site.", "r²SCAN, whole hole": -0.65, "r²SCAN, half a hole": -0.76, "LAK, whole hole": -0.67}, {"member": "cell 4, site 93, O 83 (GaZn2)", "note": "Its form leaves a lasting rearrangement of the film.", "r²SCAN, whole hole": 0.18, "r²SCAN, half a hole": 0.18, "LAK, whole hole": 0.15}, {"note": "Its form leaves a lasting rearrangement of the film. Its form lies over another that a wider search found at its site.", "r²SCAN, whole hole": 0.01, "LAK, whole hole": 0.0}, {"note": "Its form lies over another that a wider search found at its site.", "r²SCAN, whole hole": -0.44, "r²SCAN, half a hole": -0.47, "LAK, whole hole": -0.49}, {"member": "cell 5, site 126, O 79 (InGaZn)", "r²SCAN, whole hole": 0.54, "r²SCAN, half a hole": 0.56, "LAK, whole hole": 0.48}, {"note": "Its form leaves a lasting rearrangement of the film. Its form lies over another that a wider search found at its site.", "r²SCAN, whole hole": 0.06, "r²SCAN, half a hole": -0.03, "LAK, whole hole": -0.04}, {"r²SCAN, half a hole": -0.09}, {"r²SCAN, whole hole": -0.07, "LAK, whole hole": -0.08}, {"note": "Its form leaves a lasting rearrangement of the film.", "r²SCAN, whole hole": -0.11, "LAK, whole hole": -0.15}, {"r²SCAN, whole hole": 0.48, "r²SCAN, half a hole": 0.56, "LAK, whole hole": 0.47}, {"member": "cell 6, site 87, O 76 (In2GaZn)", "note": "Its form leaves a lasting rearrangement of the film.", "r²SCAN, half a hole": -0.29, "LAK, whole hole": -0.33}, {"member": "cell 7, site 105, O 102 (In2Zn2)", "r²SCAN, whole hole": -0.41, "r²SCAN, half a hole": -0.49, "LAK, whole hole": -0.44}, {"member": "cell 7, site 113, O 83 (InGaZn2)", "note": "Its form leaves a lasting rearrangement of the film.", "r²SCAN, half a hole": 0.26}, {"r²SCAN, whole hole": -0.07, "r²SCAN, half a hole": -0.18, "LAK, whole hole": -0.08}, {"member": "cell 7, site 71, O 96 (In2Ga)", "note": "Its form leaves a lasting rearrangement of the film.", "LAK, whole hole": 0.14}]}, {"quantity": "the edge of the most changed O within 4 Å at charge 0, in eV", "methods_and_checks": ["Plane-wave PAW DFT in VASP 6.6.1, with the potentials In_d, Ga_d_GW, Zn, O and H, at 450 eV, in a periodic amorphous cell of about 72 metal atoms, made self-consistent at the one k-point (¼, ¼, ¼). Each run begins with a rough one in PBEsol, which in a charged cell gives a BRMIX warning, as it starts from neutral atoms. Every run is a single point at a structure that r²SCAN relaxed in our DFT code, in a cell that a learned potential had quenched. A defect's structure is a minimum from a search about one site. It needn't be the lowest there, nor its charge the stable one. The cell has one defect for about 100 O, and a uniform background cancels any charge. Its O are matched to the perfect film's by the least movement, which also names any vacant site, and a distance from the defect is from the nearest of that site and its H. The O K edge is the absorption of X-rays by one O's 1s electron, in the dipole approximation, as the mean of three polarisations. The cell is made self-consistent, without spin, with a whole 1s electron or half of one taken from that O and from the cell, in the meta-GGA r²SCAN or LAK. With that density held, the empty levels are found at four special k-points. A line's energy is its level, plus the cost in total energy of the whole hole in the same functional, plus one constant for each method, which puts crystalline ZnO's highest peak at 537.6 eV, the median of seven published spectra, which span 1.1 eV. Lines are Gaussians, 1 eV wide at half height, and there are no vibrations or excitations of a second electron. Everything is for 528 to 548 eV. The edge is where the cross-section first reaches 0.25 Mb, the mean energy is weighted by it, and a peak is a maximum that stands out by 3% of the highest. An initial-state shift is the depth of r²SCAN's 1s level with no hole, less the mean in the perfect cell. For that, the levels of the half of the atoms that lie furthest from the defect are aligned with the perfect cell's. The O is the hydroxyl's, or at a vacancy the one within 4 Å whose level the vacancy changes most, up or down. It's compared with the O at the same site of the perfect film. A film's spectrum would be the mean over all its O. In, Ga and Zn count as bonded to O within 2.65, 2.35 and 2.5 Å, and to H within 2.45, 2.2 and 2.25, and H to O within 1.3. At three sites in r²SCAN with a whole hole, a 3×3×3 mesh in place of the four k-points changed the cross-section by 1% on average, and moved the edge and peaks by at most 0.1 eV, though a faint peak can come or go. No larger cell was tried, and no second code has repeated a spectrum. Six measured peaks of crystalline β-Ga₂O₃, In₂O₃ and Mg(OH)₂ were compared with our nearest ones. On the scale that we had fixed beforehand, from the highest peaks of ZnO and MgO, r²SCAN's with a whole hole were 1.0 eV off on average, or 30% of the peaks' spacing, which misses our bar of 15%. That matched different peaks of MgO, so after seeing the spectra we set the scale here on ZnO alone. On it the miss is 0.5 eV (15%) with a whole hole in either functional, which is no fresh test. Half a hole does as well on the oxides, but gives no separate first peak in the hydroxide. The heights weren't checked, and we found no measured spectrum of a film like these or of a defect."], "members": [{"member": "cell 1, site 93, O 145 (In2Zn2)", "note": "Its form is shallow in r²SCAN, and may ionise in a larger cell.", "r²SCAN, half a hole": 531.75, "LAK, whole hole": 531.81}, {"member": "cell 2, site 106, O 91 (In2Zn2)", "r²SCAN, half a hole": 531.72}, {"member": "cell 2, site 87, O 71 (InGaZn2)", "r²SCAN, whole hole": 532.1, "LAK, whole hole": 532.07}, {"r²SCAN, whole hole": 531.35, "r²SCAN, half a hole": 531.04, "LAK, whole hole": 531.29}, {"member": "cell 3, site 75, O 127 (In2Zn)", "r²SCAN, whole hole": 531.2, "r²SCAN, half a hole": 530.95, "LAK, whole hole": 531.16}, {"note": "Its form is shallow in r²SCAN, and may ionise in a larger cell.", "r²SCAN, half a hole": 532.74}, {"note": "Its form is shallow in r²SCAN, and may ionise in a larger cell.", "r²SCAN, whole hole": 532.4, "LAK, whole hole": 532.36}, {"member": "cell 4, site 93, O 85 (InZn2)", "r²SCAN, whole hole": 531.55, "r²SCAN, half a hole": 531.41, "LAK, whole hole": 531.44}, {"note": "Its form leaves a lasting rearrangement of the film."}, {"r²SCAN, whole hole": 532.1, "r²SCAN, half a hole": 531.93, "LAK, whole hole": 532.05}, {"note": "Its form is shallow in r²SCAN, and may ionise in a larger cell.", "r²SCAN, whole hole": 531.67, "r²SCAN, half a hole": 531.42, "LAK, whole hole": 531.58}, {"r²SCAN, half a hole": 531.72}, {"member": "cell 6, site 87, O 76 (In2GaZn)"}, {"member": "cell 7, site 105, O 127 (GaZn2)", "note": "Its form is shallow in r²SCAN, and may ionise in a larger cell.", "r²SCAN, whole hole": 532.12, "LAK, whole hole": 531.99}, {"member": "cell 7, site 113, O 119 (In2Ga)", "r²SCAN, half a hole": 531.07, "LAK, whole hole": 531.06}, {"r²SCAN, whole hole": 531.65, "r²SCAN, half a hole": 531.64, "LAK, whole hole": 531.66}, {"member": "cell 7, site 71, O 86 (In2GaZn)"}]}, {"quantity": "the mean energy of the most changed O within 4 Å at charge 0, in eV", "methods_and_checks": ["Plane-wave PAW DFT in VASP 6.6.1, with the potentials In_d, Ga_d_GW, Zn, O and H, at 450 eV, in a periodic amorphous cell of about 72 metal atoms, made self-consistent at the one k-point (¼, ¼, ¼). Each run begins with a rough one in PBEsol, which in a charged cell gives a BRMIX warning, as it starts from neutral atoms. Every run is a single point at a structure that r²SCAN relaxed in our DFT code, in a cell that a learned potential had quenched. A defect's structure is a minimum from a search about one site. It needn't be the lowest there, nor its charge the stable one. The cell has one defect for about 100 O, and a uniform background cancels any charge. Its O are matched to the perfect film's by the least movement, which also names any vacant site, and a distance from the defect is from the nearest of that site and its H. The O K edge is the absorption of X-rays by one O's 1s electron, in the dipole approximation, as the mean of three polarisations. The cell is made self-consistent, without spin, with a whole 1s electron or half of one taken from that O and from the cell, in the meta-GGA r²SCAN or LAK. With that density held, the empty levels are found at four special k-points. A line's energy is its level, plus the cost in total energy of the whole hole in the same functional, plus one constant for each method, which puts crystalline ZnO's highest peak at 537.6 eV, the median of seven published spectra, which span 1.1 eV. Lines are Gaussians, 1 eV wide at half height, and there are no vibrations or excitations of a second electron. Everything is for 528 to 548 eV. The edge is where the cross-section first reaches 0.25 Mb, the mean energy is weighted by it, and a peak is a maximum that stands out by 3% of the highest. An initial-state shift is the depth of r²SCAN's 1s level with no hole, less the mean in the perfect cell. For that, the levels of the half of the atoms that lie furthest from the defect are aligned with the perfect cell's. The O is the hydroxyl's, or at a vacancy the one within 4 Å whose level the vacancy changes most, up or down. It's compared with the O at the same site of the perfect film. A film's spectrum would be the mean over all its O. In, Ga and Zn count as bonded to O within 2.65, 2.35 and 2.5 Å, and to H within 2.45, 2.2 and 2.25, and H to O within 1.3. At three sites in r²SCAN with a whole hole, a 3×3×3 mesh in place of the four k-points changed the cross-section by 1% on average, and moved the edge and peaks by at most 0.1 eV, though a faint peak can come or go. No larger cell was tried, and no second code has repeated a spectrum. Six measured peaks of crystalline β-Ga₂O₃, In₂O₃ and Mg(OH)₂ were compared with our nearest ones. On the scale that we had fixed beforehand, from the highest peaks of ZnO and MgO, r²SCAN's with a whole hole were 1.0 eV off on average, or 30% of the peaks' spacing, which misses our bar of 15%. That matched different peaks of MgO, so after seeing the spectra we set the scale here on ZnO alone. On it the miss is 0.5 eV (15%) with a whole hole in either functional, which is no fresh test. Half a hole does as well on the oxides, but gives no separate first peak in the hydroxide. The heights weren't checked, and we found no measured spectrum of a film like these or of a defect."], "members": [{"r²SCAN, whole hole": 538.23, "r²SCAN, half a hole": 538.15, "LAK, whole hole": 538.23}, {"r²SCAN, whole hole": 538.43, "LAK, whole hole": 538.4}, {"member": "cell 1, site 93, O 145 (In2Zn2)", "note": "Its form is shallow in r²SCAN, and may ionise in a larger cell.", "r²SCAN, whole hole": 538.59, "r²SCAN, half a hole": 538.68, "LAK, whole hole": 538.55}, {"member": "cell 2, site 106, O 91 (In2Zn2)", "r²SCAN, whole hole": 538.13, "r²SCAN, half a hole": 538.3, "LAK, whole hole": 538.08}, {"member": "cell 2, site 87, O 71 (InGaZn2)", "r²SCAN, whole hole": 538.86, "r²SCAN, half a hole": 539.08, "LAK, whole hole": 538.84}, {"r²SCAN, whole hole": 538.75, "r²SCAN, half a hole": 539.02}, {"r²SCAN, whole hole": 538.89, "r²SCAN, half a hole": 538.96, "LAK, whole hole": 538.86}, {"r²SCAN, whole hole": 539.17, "r²SCAN, half a hole": 539.44, "LAK, whole hole": 539.14}, {"r²SCAN, half a hole": 538.34, "LAK, whole hole": 538.32}, {"r²SCAN, half a hole": 538.79, "LAK, whole hole": 538.52}, {"member": "cell 3, site 75, O 127 (In2Zn)", "r²SCAN, whole hole": 538.32, "LAK, whole hole": 538.29}, {"note": "Its form is shallow in r²SCAN, and may ionise in a larger cell.", "r²SCAN, whole hole": 538.47, "r²SCAN, half a hole": 538.91, "LAK, whole hole": 538.47}, {"note": "Its form is shallow in r²SCAN, and may ionise in a larger cell.", "r²SCAN, half a hole": 539.11}, {"member": "cell 4, site 93, O 85 (InZn2)", "r²SCAN, whole hole": 538.55, "r²SCAN, half a hole": 538.7, "LAK, whole hole": 538.46}, {"note": "Its form leaves a lasting rearrangement of the film.", "r²SCAN, whole hole": 538.19, "r²SCAN, half a hole": 538.34, "LAK, whole hole": 538.17}, {"r²SCAN, whole hole": 538.95, "r²SCAN, half a hole": 539.17, "LAK, whole hole": 538.95}, {"r²SCAN, half a hole": 539.06, "LAK, whole hole": 538.75}, {"r²SCAN, whole hole": 538.19, "r²SCAN, half a hole": 538.39, "LAK, whole hole": 538.09}, {"note": "Its form is shallow in r²SCAN, and may ionise in a larger cell.", "r²SCAN, whole hole": 538.69, "r²SCAN, half a hole": 538.75, "LAK, whole hole": 538.62}, {"r²SCAN, whole hole": 538.96, "r²SCAN, half a hole": 539.19, "LAK, whole hole": 538.94}, {"member": "cell 6, site 87, O 76 (In2GaZn)", "r²SCAN, half a hole": 538.43, "LAK, whole hole": 538.2}, {"member": "cell 7, site 105, O 127 (GaZn2)", "note": "Its form is shallow in r²SCAN, and may ionise in a larger cell.", "r²SCAN, whole hole": 538.92, "r²SCAN, half a hole": 539.18, "LAK, whole hole": 538.84}, {"member": "cell 7, site 113, O 119 (In2Ga)", "r²SCAN, whole hole": 538.27, "LAK, whole hole": 538.23}, {"r²SCAN, half a hole": 538.51, "LAK, whole hole": 538.33}, {"member": "cell 7, site 71, O 86 (In2GaZn)", "r²SCAN, whole hole": 538.46}]}, {"quantity": "the change from the perfect film in the edge of the most changed O within 4 Å at charge 0, in eV", "methods_and_checks": ["Plane-wave PAW DFT in VASP 6.6.1, with the potentials In_d, Ga_d_GW, Zn, O and H, at 450 eV, in a periodic amorphous cell of about 72 metal atoms, made self-consistent at the one k-point (¼, ¼, ¼). Each run begins with a rough one in PBEsol, which in a charged cell gives a BRMIX warning, as it starts from neutral atoms. Every run is a single point at a structure that r²SCAN relaxed in our DFT code, in a cell that a learned potential had quenched. A defect's structure is a minimum from a search about one site. It needn't be the lowest there, nor its charge the stable one. The cell has one defect for about 100 O, and a uniform background cancels any charge. Its O are matched to the perfect film's by the least movement, which also names any vacant site, and a distance from the defect is from the nearest of that site and its H. The O K edge is the absorption of X-rays by one O's 1s electron, in the dipole approximation, as the mean of three polarisations. The cell is made self-consistent, without spin, with a whole 1s electron or half of one taken from that O and from the cell, in the meta-GGA r²SCAN or LAK. With that density held, the empty levels are found at four special k-points. A line's energy is its level, plus the cost in total energy of the whole hole in the same functional, plus one constant for each method, which puts crystalline ZnO's highest peak at 537.6 eV, the median of seven published spectra, which span 1.1 eV. Lines are Gaussians, 1 eV wide at half height, and there are no vibrations or excitations of a second electron. Everything is for 528 to 548 eV. The edge is where the cross-section first reaches 0.25 Mb, the mean energy is weighted by it, and a peak is a maximum that stands out by 3% of the highest. An initial-state shift is the depth of r²SCAN's 1s level with no hole, less the mean in the perfect cell. For that, the levels of the half of the atoms that lie furthest from the defect are aligned with the perfect cell's. The O is the hydroxyl's, or at a vacancy the one within 4 Å whose level the vacancy changes most, up or down. It's compared with the O at the same site of the perfect film. A film's spectrum would be the mean over all its O. In, Ga and Zn count as bonded to O within 2.65, 2.35 and 2.5 Å, and to H within 2.45, 2.2 and 2.25, and H to O within 1.3. At three sites in r²SCAN with a whole hole, a 3×3×3 mesh in place of the four k-points changed the cross-section by 1% on average, and moved the edge and peaks by at most 0.1 eV, though a faint peak can come or go. No larger cell was tried, and no second code has repeated a spectrum. Six measured peaks of crystalline β-Ga₂O₃, In₂O₃ and Mg(OH)₂ were compared with our nearest ones. On the scale that we had fixed beforehand, from the highest peaks of ZnO and MgO, r²SCAN's with a whole hole were 1.0 eV off on average, or 30% of the peaks' spacing, which misses our bar of 15%. That matched different peaks of MgO, so after seeing the spectra we set the scale here on ZnO alone. On it the miss is 0.5 eV (15%) with a whole hole in either functional, which is no fresh test. Half a hole does as well on the oxides, but gives no separate first peak in the hydroxide. The heights weren't checked, and we found no measured spectrum of a film like these or of a defect."], "members": [{"r²SCAN, whole hole": -0.25, "r²SCAN, half a hole": -0.19, "LAK, whole hole": -0.29}, {"r²SCAN, whole hole": -0.48, "r²SCAN, half a hole": -0.58, "LAK, whole hole": -0.52}, {"r²SCAN, whole hole": -0.38, "r²SCAN, half a hole": -0.53, "LAK, whole hole": -0.36}, {"member": "cell 1, site 93, O 145 (In2Zn2)", "note": "Its form is shallow in r²SCAN, and may ionise in a larger cell.", "r²SCAN, whole hole": 0.33, "r²SCAN, half a hole": 0.26, "LAK, whole hole": 0.36}, {"member": "cell 2, site 106, O 91 (In2Zn2)", "r²SCAN, whole hole": 0.04, "r²SCAN, half a hole": -0.01, "LAK, whole hole": 0.03}, {"member": "cell 2, site 87, O 71 (InGaZn2)", "r²SCAN, whole hole": -0.43, "r²SCAN, half a hole": -0.64, "LAK, whole hole": -0.41}, {"r²SCAN, whole hole": -0.23, "r²SCAN, half a hole": -0.31}, {"r²SCAN, whole hole": -0.35, "r²SCAN, half a hole": -0.54, "LAK, whole hole": -0.36}, {"r²SCAN, whole hole": -0.28, "r²SCAN, half a hole": -0.66, "LAK, whole hole": -0.27}, {"r²SCAN, whole hole": -0.03, "r²SCAN, half a hole": -0.1, "LAK, whole hole": 0.0}, {"r²SCAN, whole hole": -0.26, "r²SCAN, half a hole": -0.31, "LAK, whole hole": -0.28}, {"member": "cell 3, site 75, O 127 (In2Zn)", "r²SCAN, whole hole": -0.16, "r²SCAN, half a hole": -0.18, "LAK, whole hole": -0.15}, {"note": "Its form is shallow in r²SCAN, and may ionise in a larger cell.", "r²SCAN, whole hole": 0.1, "r²SCAN, half a hole": 0.42, "LAK, whole hole": 0.1}, {"note": "Its form is shallow in r²SCAN, and may ionise in a larger cell.", "r²SCAN, whole hole": -0.57, "r²SCAN, half a hole": -0.64, "LAK, whole hole": -0.55}, {"member": "cell 4, site 93, O 85 (InZn2)", "r²SCAN, whole hole": -0.29, "r²SCAN, half a hole": -0.39, "LAK, whole hole": -0.26}, {"note": "Its form leaves a lasting rearrangement of the film.", "r²SCAN, whole hole": 0.19, "r²SCAN, half a hole": 0.08, "LAK, whole hole": 0.15}, {"r²SCAN, whole hole": -0.79, "r²SCAN, half a hole": -0.86, "LAK, whole hole": -0.82}, {"r²SCAN, whole hole": -0.09, "r²SCAN, half a hole": -0.04, "LAK, whole hole": -0.07}, {"r²SCAN, whole hole": -0.31, "r²SCAN, half a hole": -0.7}, {"note": "Its form is shallow in r²SCAN, and may ionise in a larger cell.", "r²SCAN, whole hole": -0.14, "r²SCAN, half a hole": -0.29, "LAK, whole hole": -0.16}, {"LAK, whole hole": 0.11}, {"member": "cell 6, site 87, O 76 (In2GaZn)", "r²SCAN, whole hole": -0.23, "r²SCAN, half a hole": -0.19, "LAK, whole hole": -0.27}, {"member": "cell 7, site 105, O 127 (GaZn2)", "note": "Its form is shallow in r²SCAN, and may ionise in a larger cell.", "r²SCAN, whole hole": -0.01, "r²SCAN, half a hole": -0.1, "LAK, whole hole": 0.01}, {"member": "cell 7, site 113, O 119 (In2Ga)", "r²SCAN, whole hole": -0.86, "r²SCAN, half a hole": -0.82, "LAK, whole hole": -0.91}, {"r²SCAN, whole hole": -0.34, "r²SCAN, half a hole": -0.27}, {"member": "cell 7, site 71, O 86 (In2GaZn)", "r²SCAN, half a hole": 0.19, "LAK, whole hole": 0.09}]}, {"quantity": "the change from the perfect film in the mean energy of the most changed O within 4 Å at charge 0, in eV", "methods_and_checks": ["Plane-wave PAW DFT in VASP 6.6.1, with the potentials In_d, Ga_d_GW, Zn, O and H, at 450 eV, in a periodic amorphous cell of about 72 metal atoms, made self-consistent at the one k-point (¼, ¼, ¼). Each run begins with a rough one in PBEsol, which in a charged cell gives a BRMIX warning, as it starts from neutral atoms. Every run is a single point at a structure that r²SCAN relaxed in our DFT code, in a cell that a learned potential had quenched. A defect's structure is a minimum from a search about one site. It needn't be the lowest there, nor its charge the stable one. The cell has one defect for about 100 O, and a uniform background cancels any charge. Its O are matched to the perfect film's by the least movement, which also names any vacant site, and a distance from the defect is from the nearest of that site and its H. The O K edge is the absorption of X-rays by one O's 1s electron, in the dipole approximation, as the mean of three polarisations. The cell is made self-consistent, without spin, with a whole 1s electron or half of one taken from that O and from the cell, in the meta-GGA r²SCAN or LAK. With that density held, the empty levels are found at four special k-points. A line's energy is its level, plus the cost in total energy of the whole hole in the same functional, plus one constant for each method, which puts crystalline ZnO's highest peak at 537.6 eV, the median of seven published spectra, which span 1.1 eV. Lines are Gaussians, 1 eV wide at half height, and there are no vibrations or excitations of a second electron. Everything is for 528 to 548 eV. The edge is where the cross-section first reaches 0.25 Mb, the mean energy is weighted by it, and a peak is a maximum that stands out by 3% of the highest. An initial-state shift is the depth of r²SCAN's 1s level with no hole, less the mean in the perfect cell. For that, the levels of the half of the atoms that lie furthest from the defect are aligned with the perfect cell's. The O is the hydroxyl's, or at a vacancy the one within 4 Å whose level the vacancy changes most, up or down. It's compared with the O at the same site of the perfect film. A film's spectrum would be the mean over all its O. In, Ga and Zn count as bonded to O within 2.65, 2.35 and 2.5 Å, and to H within 2.45, 2.2 and 2.25, and H to O within 1.3. At three sites in r²SCAN with a whole hole, a 3×3×3 mesh in place of the four k-points changed the cross-section by 1% on average, and moved the edge and peaks by at most 0.1 eV, though a faint peak can come or go. No larger cell was tried, and no second code has repeated a spectrum. Six measured peaks of crystalline β-Ga₂O₃, In₂O₃ and Mg(OH)₂ were compared with our nearest ones. On the scale that we had fixed beforehand, from the highest peaks of ZnO and MgO, r²SCAN's with a whole hole were 1.0 eV off on average, or 30% of the peaks' spacing, which misses our bar of 15%. That matched different peaks of MgO, so after seeing the spectra we set the scale here on ZnO alone. On it the miss is 0.5 eV (15%) with a whole hole in either functional, which is no fresh test. Half a hole does as well on the oxides, but gives no separate first peak in the hydroxide. The heights weren't checked, and we found no measured spectrum of a film like these or of a defect."], "members": [{"r²SCAN, whole hole": -0.33, "r²SCAN, half a hole": -0.48, "LAK, whole hole": -0.33}, {"r²SCAN, whole hole": -0.01, "r²SCAN, half a hole": -0.08, "LAK, whole hole": 0.0}, {"member": "cell 1, site 93, O 145 (In2Zn2)", "note": "Its form is shallow in r²SCAN, and may ionise in a larger cell.", "r²SCAN, whole hole": 0.1, "r²SCAN, half a hole": 0.04, "LAK, whole hole": 0.11}, {"member": "cell 2, site 106, O 91 (In2Zn2)", "r²SCAN, half a hole": -0.14}, {"member": "cell 2, site 87, O 71 (InGaZn2)", "r²SCAN, whole hole": 0.02, "r²SCAN, half a hole": -0.1, "LAK, whole hole": 0.01}, {"r²SCAN, whole hole": 0.06, "r²SCAN, half a hole": 0.04, "LAK, whole hole": 0.07}, {"r²SCAN, whole hole": 0.03, "r²SCAN, half a hole": -0.08, "LAK, whole hole": 0.04}, {"r²SCAN, whole hole": -0.08, "r²SCAN, half a hole": -0.2, "LAK, whole hole": -0.09}, {"r²SCAN, whole hole": -0.21, "r²SCAN, half a hole": -0.31, "LAK, whole hole": -0.21}, {"r²SCAN, whole hole": 0.2, "r²SCAN, half a hole": 0.16, "LAK, whole hole": 0.2}, {"member": "cell 3, site 75, O 127 (In2Zn)", "r²SCAN, whole hole": 0.07, "LAK, whole hole": 0.08}, {"note": "Its form is shallow in r²SCAN, and may ionise in a larger cell.", "r²SCAN, whole hole": 0.15, "r²SCAN, half a hole": 0.21, "LAK, whole hole": 0.14}, {"r²SCAN, whole hole": -0.1}, {"note": "Its form is shallow in r²SCAN, and may ionise in a larger cell.", "r²SCAN, whole hole": 0.06, "r²SCAN, half a hole": -0.04, "LAK, whole hole": 0.08}, {"member": "cell 4, site 93, O 85 (InZn2)", "r²SCAN, whole hole": 0.09, "r²SCAN, half a hole": 0.02, "LAK, whole hole": 0.09}, {"note": "Its form leaves a lasting rearrangement of the film.", "r²SCAN, whole hole": -0.13, "r²SCAN, half a hole": -0.19, "LAK, whole hole": -0.1}, {"r²SCAN, whole hole": 0.07, "r²SCAN, half a hole": -0.07, "LAK, whole hole": 0.08}, {"r²SCAN, whole hole": -0.11, "r²SCAN, half a hole": -0.13, "LAK, whole hole": -0.11}, {"r²SCAN, whole hole": -0.13, "r²SCAN, half a hole": -0.26, "LAK, whole hole": -0.13}, {"note": "Its form is shallow in r²SCAN, and may ionise in a larger cell.", "r²SCAN, whole hole": -0.08, "r²SCAN, half a hole": -0.27}, {"r²SCAN, whole hole": 0.42, "r²SCAN, half a hole": 0.46, "LAK, whole hole": 0.44}, {"member": "cell 6, site 87, O 76 (In2GaZn)", "r²SCAN, whole hole": -0.4, "r²SCAN, half a hole": -0.44, "LAK, whole hole": -0.4}, {"member": "cell 7, site 105, O 127 (GaZn2)", "note": "Its form is shallow in r²SCAN, and may ionise in a larger cell.", "r²SCAN, whole hole": 0.36, "r²SCAN, half a hole": 0.39}, {"member": "cell 7, site 113, O 119 (In2Ga)", "r²SCAN, whole hole": 0.03, "LAK, whole hole": 0.02}, {"r²SCAN, whole hole": 0.11, "r²SCAN, half a hole": 0.07}, {"member": "cell 7, site 71, O 86 (In2GaZn)", "r²SCAN, whole hole": -0.21, "r²SCAN, half a hole": -0.26, "LAK, whole hole": -0.21}]}]}